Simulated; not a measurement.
{"formula": "Na2AgMnBr6", "space_group": "P1", "property": "magnetic ground state among collinear orders", "method": {"name": "r²SCAN+U+rVV10 (U = 1.7 eV on Mn)", "program": "dft", "known_error": "On oxides and halides with a U in our tests, it told rightly whether a magnet has a net moment or is an antiferromagnet in 158 of 184, missed measured ordered moments by 0.3 μB on average, and gave an order to 10 of 11 that really have none. Its competing phases and elements may have used any of our builds. Put on one zero, their energies agreed within 0.13 meV per atom in nine of ten, but about one magnetic run in fifty ended in another state."}, "notes": ["The moments are spins alone, and a site's is that within a sphere whose radius is about 0.4 of its atom's shortest bond.", "A label such as Br1 counts that element's sites, in the structure's order.", "The polarisation is averaged over about 0.1 eV."], "caution": "Some of these results are doubtful; see the notes after them.", "values": {"magnetic_order": "ferromagnetic", "kind_of_order_is_decided_in_this_method": true, "net_moment_μB_per_formula_unit": 4.0, "magnetisation_T": 0.17, "site_moments_μB": {"Ag": -0.2, "Mn": 4.33, "Br1": -0.04, "Br2": -0.05, "Br3": -0.06, "Br4": -0.06, "Br5": -0.06, "Br6": -0.06}, "spin_polarisation_at_fermi_level_percent": 100, "whole_band_gap_of_the_insulating_spin_eV": 3.58, "list_of_orders": [{"order": "parallel spins", "energy_meV_per_magnetic_atom": 0}, {"order": "spins opposed in half of the Mn–Mn pairs at 7.05 Å, half at 7.38 Å and all at 7.48 Å", "energy_meV_per_magnetic_atom": 40}, {"order": "spins opposed in half of the Mn–Mn pairs at 7.05 Å, all at 7.38 Å and none at 7.48 Å", "energy_meV_per_magnetic_atom": 87}, {"order": "spins opposed in all of the Mn–Mn pairs at 7.05 Å, half at 7.38 Å and none at 7.48 Å", "energy_meV_per_magnetic_atom": 89}]}, "structure": {"cell": {"a": 7.046, "b": 7.146, "c": 7.374, "alpha": 61.98, "beta": 61.58, "gamma": 59.54}, "sites": [["Na", "1a", 0, 0, 0], ["Na", "1a", 0.4948, 0.4914, 0.5132], ["Ag", "1a", 0.1998, 0.1949, 0.4103], ["Mn", "1a", 0.6974, 0.6923, 0.9152], ["Br", "1a", 0.0523, 0.8129, 0.6846], ["Br", "1a", 0.3383, 0.5741, 0.1611], ["Br", "1a", 0.4457, 0.0558, 0.6757], ["Br", "1a", 0.5721, 0.9248, 0.1738], ["Br", "1a", 0.8237, 0.4405, 0.6768], ["Br", "1a", 0.9341, 0.3262, 0.1711]], "relaxed_in": "r²SCAN+U+rVV10 (U = 1.7 eV on Mn)", "starting_structure": "a calculated one from the Alexandria database"}, "ground_state": {"method": "r²SCAN+U+rVV10", "program": "dft", "energy_above_hull_meV_per_atom": 39}, "notes_on_the_results": {"notes": ["By their coarse meshes of k-points, the list's energies can be several meV off.", "The pairs that Br bridges at over 140° are Ag–Br–Mn at 5.08 to 5.20 Å (142 to 145°), all opposed.", "This is the lowest state found from 21 collinear starts. The list's distances and energies, per Mn, are from rougher runs with fewer k-points, on the structure relaxed from parallel spins. With the two compared states relaxed and with the full k-points, the best other state lies 28 meV per Mn higher. The list leaves out further states, from +91 up.", "The best other state has relaxed into a structure that differs from the ground state's by a strain of up to 2.3% and shifts of up to 0.06 Å. A start with parallel spins that is relaxed from there reaches no clearly lower form.", "The electrons with a U may settle in several states, and this is the lowest that a search found in this cell.", "It is a half-metal, with its gap in the minority spin.", "The crystal comes out as a metal with its U, which suits insulators: a U favours moments, and an order of charges or orbitals that would open a gap can be missed."]}}